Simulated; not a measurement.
{"title": "On fluorinated monoclinic HfO₂(-111), with 18.3 F per nm², one Hf atom takes 4 Br in exchange for the surface's halide", "sort": "ligand exchange", "process": "A model of a step in thermal atomic layer etching. Materials and reagents are varied systematically, so this pair needn't be a known or workable etch.", "surface": "fluorinated monoclinic HfO₂(-111), with 18.3 F per nm². The reacting atom is one of the top Hf atoms, chosen for its bonds to F. As prepared it has 5 F and 3 O as neighbours, of which 1 F is terminal. But the starting surface here is a rebuilt form that a search found, 1.19 eV below the prepared one in r²SCAN+rVV10, in which the Hf atom has already come out onto the surface, 6.3 Å from its site, and has 6 F as neighbours. An O and an F have also traded sites 8 Å from that atom, which gives 0.2 eV of that gain.", "notation": "Each energy is that of its equation's right side less the left, so it's negative where energy is released. What isn't in square brackets is a gas.", "series": [{"series": "On fluorides and fluorinated surfaces, a metal atom takes 4 Br in exchange for the surface's halide", "what_changes": "the surface", "here": "fluorinated monoclinic HfO₂(-111), with 18.3 F per nm²"}, {"series": "On surfaces of HfO₂ that end in a halide, a metal atom takes 4 Br in exchange for the surface's halide", "what_changes": "the face or the site", "here": "fluorinated monoclinic HfO₂(-111), with 18.3 F per nm²"}, {"series": "On fluorinated monoclinic HfO₂(-111), with 18.3 F per nm², one Hf atom takes 4 of an anionic ligand in exchange for the surface's halide", "what_changes": "the ligand", "here": "Br"}, {"series": "On fluorinated monoclinic HfO₂(-111), with 18.3 F per nm², one Hf atom takes one Br after another", "what_changes": "their number", "here": 4}, {"series": "On fluorides and fluorinated surfaces, a metal atom takes as many Br as its valence", "what_changes": "the surface", "here": "fluorinated monoclinic HfO₂(-111), with 18.3 F per nm²"}], "method": {"slab": "The slab was cut from the bulk crystal, with 3 trilayers, of which the lowest is held. Some of the top layer's O were each exchanged for two F, at places that were sought with the learned potential PET-MAD and ranked in r²SCAN+rVV10. That layer is an oxyfluoride, with about a quarter of the F below the surface. Its back has the same ending, which is held too. For this record DFT relaxed all but the 48 held atoms of the slab's 132 (Hf₃₆O₄₈F₄₈), in a periodic cell of 11.87 by 12.09 Å at 114° (1.31 nm²) that is 30 Å high.", "dft": "Plane-wave PAW DFT in our DFT code, with a cutoff of 570 eV (around which the plane waves fade out), the Γ point alone, Gaussian smearing of 0.02 eV and a dipole correction. Each gas is one molecule in a box, at the same cutoff. Structures were converged on r²SCAN+rVV10's own forces, to 0.03 eV/Å unless a doubt says otherwise, by our optimiser, in which a learned potential only chooses the next point. Each energy is then a single point with a search for lower electronic states, magnetic ones included. The values in HSE06-D3(BJ), rev-vdW-DF2, RPBE and ωB97M-V are such single points on r²SCAN+rVV10's structures, and not those methods' own minima or saddles. RPBE has no dispersion term, so can put a state that dispersion binds, as it does a large adsorbed molecule, far too high.", "search": "Each changed surface was searched with the potential PET-MAD-S 1.6, learned from r²SCAN without spin, with D3(BJ) added, in 432 to 816 relaxations from random starts, short hot dynamics, ligands placed anew and hops of anions. Only forms in which every ligand is whole and bonded to the reacting atom, and no other metal atom has moved by over 1.6 Å, were counted. Those counts include a deeper search, from new starts and with more moves of anions, for the starting surface, the surface with 3 Br on its Hf atom and 3 F fewer, the surface with 4 Br on its Hf atom and 4 F fewer and the surface without its Hf atom and 4 F. The prepared surface stays the start unless DFT puts another form over 0.1 eV lower. A further search began from a form of the state before that DFT had relaxed. More starts were then made from these states' forms and their relatives' (with other ligands, or more or fewer, on this slab or a like one), and most were first relaxed and ranked with a second learned potential. Such a start led DFT to the given form of [the starting surface] and [the surface without its Hf atom and 4 F]. This record's counts and times leave out that ranking, and the starts that weren't kept. Molecules' shapes and spins were searched with the learned potential OrbMol-v2. DFT relaxed the lowest one or few of each, and its own lowest is given. A lower form may exist."}, "known_errors": ["This sort missed our check against the temperatures at which chlorosilanes and TiCl₄ begin to etch fluoride powders, which tests only an order. Over 17 cases, the energy of an atom's whole removal from one flat face in r²SCAN+rVV10 put 28 of 38 like pairs (74%) in the measured order, where the mark was 75% and chance gives 50%. Those cases rest on seven slabs, and no other ligand or sort of surface was tested.", "A search with twice the effort and another seed led DFT to a form of one of the changed surfaces over 0.1 eV lower in 11 of 46 repeated cases (by up to 1.33 eV). Those repeats were made without any deeper search. On halides, slabs with 1.5 to 2.1 times the atoms changed 12 cases' energies by 0.076 eV on average (2.1% of their mean size), and by at most 0.22. VASP, on the same structures and where it found the same total moments, changed 26 cases' energies by 0.035 eV on average (1.3% of their mean size), and by at most 0.18. A finer k-mesh changed 24 cases' energies by 0.007 eV on average (0.2% of their mean size), and by at most 0.08.", "With two or more ligands on the atom, one search alone can miss a far lower form. ", "Molecules and crystals passed our check of the changes between like cases, against measured or tabulated enthalpies, which include the vibrations that these energies lack. r²SCAN+rVV10's mean errors, with their shares of the enthalpies' mean size, were 0.17 eV (5%) for 19 sublimations of halides, 0.10 eV (9%) for 13 gaseous dimers and adducts, 0.31 eV (33%) for 9 gas reactions that each exchange two to four F for Cl (half of it from InF₃ alone) and 0.33 eV (35%) for 4 reactions that form gaseous acetylacetonates. In the first two groups its values mostly lie above the enthalpies. On r²SCAN+rVV10's structures the four shares were 4, 8, 50 and 52% in HSE06-D3(BJ); 11, 10, 39 and 46% in rev-vdW-DF2; 43, 42, 41 and 53% in RPBE; 4, 5, 35 and 24% in ωB97M-V.", "Energies are electronic ones, extrapolated to no smearing, with no zero-point, thermal or entropy terms and no spin–orbit coupling. They hold for this slab and coverage, and the slab's size wasn't varied for this case.", "These are differences between minima. No barrier was calculated, nor any decomposition of the ligands, and each gas is the one written molecule, though some would condense or form larger ones."], "values": [{"quantity": "energy to take up the last ligand from its acid", "definition": "[the surface with 3 Br on its Hf atom and 3 F fewer] + HBr → [the surface with 4 Br on its Hf atom and 4 F fewer] + HF", "eV": {"r²SCAN+rVV10": 0.55, "HSE06-D3(BJ)": 0.33, "rev-vdW-DF2": 0.52, "RPBE": 0.67, "ωB97M-V": 0.5}, "agreement": "The 4 methods with dispersion agree on the sign, and span 0.22 eV, or 40% of r²SCAN+rVV10's value. RPBE, without dispersion, has the same sign as r²SCAN+rVV10."}, {"quantity": "energy for the atom to leave with its ligands", "definition": "[the surface with 4 Br on its Hf atom and 4 F fewer] → [the surface without its Hf atom and 4 F] + HfBr₄", "eV": {"r²SCAN+rVV10": 2.21, "HSE06-D3(BJ)": 2.32, "rev-vdW-DF2": 1.69, "RPBE": 0.16, "ωB97M-V": 2.42}, "agreement": "The 4 methods with dispersion agree on the sign, and span 0.73 eV, or 33% of r²SCAN+rVV10's value. RPBE, without dispersion, has the same sign as r²SCAN+rVV10."}, {"quantity": "energy for the atom to leave as its plain halide", "definition": "[the starting surface] → [the surface without its Hf atom and 4 F] + HfF₄", "eV": {"r²SCAN+rVV10": 2.78, "HSE06-D3(BJ)": 2.59, "rev-vdW-DF2": 2.19, "RPBE": 1.03, "ωB97M-V": 2.87}, "agreement": "The 4 methods with dispersion agree on the sign, and span 0.68 eV, or 24% of r²SCAN+rVV10's value. RPBE, without dispersion, has the same sign as r²SCAN+rVV10."}, {"quantity": "energy of the whole removal from this site", "definition": "[the starting surface] + 4 HBr → [the surface without its Hf atom and 4 F] + HfBr₄ + 4 HF", "eV": {"r²SCAN+rVV10": 3.53, "HSE06-D3(BJ)": 3.0, "rev-vdW-DF2": 3.06, "RPBE": 1.96, "ωB97M-V": 3.63}, "agreement": "The 4 methods with dispersion agree on the sign, and span 0.63 eV, or 18% of r²SCAN+rVV10's value. RPBE, without dispersion, has the same sign as r²SCAN+rVV10."}, {"quantity": "energy to take up the last ligand from another reagent", "definition": "[the surface with 3 Br on its Hf atom and 3 F fewer] + SiBr₄ → [the surface with 4 Br on its Hf atom and 4 F fewer] + SiFBr₃", "eV": {"r²SCAN+rVV10": 0.01, "HSE06-D3(BJ)": -0.07, "rev-vdW-DF2": 0.04, "RPBE": 0.22, "ωB97M-V": -0.03}, "agreement": "The 4 methods with dispersion disagree on the sign, and span 0.11 eV."}, {"quantity": "energy of the whole removal from this site by that reagent", "definition": "[the starting surface] + 4 SiBr₄ → [the surface without its Hf atom and 4 F] + HfBr₄ + 4 SiFBr₃", "eV": {"r²SCAN+rVV10": 1.34, "HSE06-D3(BJ)": 1.38, "rev-vdW-DF2": 1.14, "RPBE": 0.13, "ωB97M-V": 1.49}, "agreement": "The 4 methods with dispersion agree on the sign, and span 0.35 eV, or 26% of r²SCAN+rVV10's value. RPBE, without dispersion, has the same sign as r²SCAN+rVV10."}], "notes": ["In the search for the surface with 4 Br on its Hf atom and 4 F fewer, the learned potential met a form 0.31 eV below its own lowest, in which a ligand was no longer bonded to the reacting atom, and which DFT didn't calculate. That form was passed over, so the state may be metastable."], "states": {"about": "All of these are r²SCAN+rVV10's, unless a key names another method. An atom's number is its place in the cell, and a bonded neighbour is any atom within about 1.3 times the sum of the covalent radii. A slab's gap and edges are those of the whole thin slab at its k-points, surface states and underside included, so they aren't the material's own. Where a molecule has no bound empty level, its LUMO is a state of its box. The dipole is the whole cell's, and is positive where its positive end is on top. Numbers differ from state to state. Positions are those of the reacting atom, its ligands and their bonded neighbours, or of the atoms around a vacancy, with the vacuum along +z.", "each": [{"state": "the starting surface", "formula": "Hf₃₆O₄₈F₄₈", "other_starts_relaxed_by_dft_lie_higher_by_eV": [0.22, 0.35, 0.62, 0.67, 0.68, 0.76, 0.77, 0.9, 1.19], "bonded_neighbours_Å": {"Hf112": "F127 1.88, F131 1.89, F95 1.89, F125 2.19, F130 2.20, F128 2.22"}, "bonds_that_tie_it_to_the_surface_Å": {"Hf112": [2.19, 2.2, 2.22]}, "bader_charges_e": {"Hf112": 2.85}, "gap_eV": {"r²SCAN+rVV10": 5.09, "HSE06-D3(BJ)": 6.27}, "band_edges_from_the_vacuum_eV": {"r²SCAN+rVV10": {"highest_filled": -9.91, "lowest_empty": -4.83}, "HSE06-D3(BJ)": {"highest_filled": -10.78, "lowest_empty": -4.51}}, "dipole_e_Å": -0.24, "positions_Å": "F95 0.26 -3.77 18.75; Hf112 -0.50 -2.18 18.07; F125 -1.22 -0.74 16.59; F127 -1.98 -1.86 19.19; F128 0.85 -2.43 16.33; F130 -1.84 -3.41 16.84; F131 0.70 -0.86 18.68"}, {"state": "the surface with 3 Br on its Hf atom and 3 F fewer", "formula": "Hf₃₆O₄₈Br₃F₄₅", "other_starts_relaxed_by_dft_lie_higher_by_eV": [0.27, 0.27, 0.34, 1.98, 1.99, 1.99, 1.99], "bonded_neighbours_Å": {"Hf111": "F115 2.17, F127 2.19, F119 2.22, Br131 2.47, Br130 2.47, Br132 2.48"}, "bonds_that_tie_it_to_the_surface_Å": {"Hf111": [2.17, 2.19, 2.22]}, "ligands'_bonds_to_metal_atoms_Å": ["Br: Br130–Hf111 2.47", "Br: Br131–Hf111 2.47", "Br: Br132–Hf111 2.48"], "rise_from_its_starting_place_Å": 0.03, "bader_charges_e": {"Hf111": 2.49, "Br130": -0.56, "Br131": -0.56, "Br132": -0.57, "sum over the ligands": -1.69}, "gap_eV": {"r²SCAN+rVV10": 2.96, "HSE06-D3(BJ)": 3.78}, "dipole_e_Å": -0.22}, {"state": "the surface with 4 Br on its Hf atom and 4 F fewer", "formula": "Hf₃₆O₄₈Br₄F₄₄", "other_starts_relaxed_by_dft_lie_higher_by_eV": [0.12, 0.27, 0.27, 0.28, 1.74, 1.9, 1.95, 1.97], "bonded_neighbours_Å": {"Hf111": "F126 2.18, F118 2.20, Br130 2.46, Br129 2.47, Br131 2.48, Br132 2.88"}, "bonds_that_tie_it_to_the_surface_Å": {"Hf111": [2.18, 2.2]}, "ligands'_bonds_to_metal_atoms_Å": ["Br: Br129–Hf111 2.47", "Br: Br130–Hf111 2.46", "Br: Br131–Hf111 2.48", "Br: Br132–Hf103 2.64, Br132–Hf111 2.88"], "rise_from_its_starting_place_Å": 0.18, "bader_charges_e": {"Hf111": 2.42, "Br129": -0.55, "Br130": -0.55, "Br131": -0.56, "Br132": -0.61, "sum over the ligands": -2.28}, "gap_eV": {"r²SCAN+rVV10": 3.03, "HSE06-D3(BJ)": 3.86}, "band_edges_from_the_vacuum_eV": {"r²SCAN+rVV10": {"highest_filled": -7.77, "lowest_empty": -4.74}, "HSE06-D3(BJ)": {"highest_filled": -8.27, "lowest_empty": -4.41}}, "dipole_e_Å": -0.18, "positions_Å": "Hf103 -1.75 -0.38 14.65; Hf111 -0.21 -2.72 18.25; F118 0.88 -2.50 16.35; F126 -1.75 -3.43 16.87; Br129 1.53 -1.31 19.30; Br130 -1.94 -2.69 20.00; Br131 0.80 -4.95 18.63; Br132 -1.31 -0.26 17.25"}, {"state": "HBr", "formula": "HBr", "bonded_neighbours_Å": {"H1": "Br2 1.42"}, "bader_charges_e": {"H1": 0.13, "Br2": -0.13}}, {"state": "HF", "formula": "HF", "bonded_neighbours_Å": {"H1": "F2 0.92"}, "bader_charges_e": {"H1": 0.72, "F2": -0.72}}, {"state": "the surface without its Hf atom and 4 F", "formula": "Hf₃₅O₄₈F₄₄", "other_starts_relaxed_by_dft_lie_higher_by_eV": [0.29, 0.32, 0.35, 0.35, 0.69, 0.93, 1.0, 1.0, 1.02, 1.18], "bonded_neighbours_Å": {"F124": "Hf105 1.89", "F126": "Hf111 1.89", "F121": "Hf103 1.89", "Hf105": "F124 1.89, F100 2.22, O93 2.11, O110 2.14, O88 2.18, O86 2.21, O80 2.23", "F123": "Hf106 1.90", "Hf112": "F127 1.87, F116 2.10, F99 2.22, F113 2.43, O85 2.05, O110 2.12, O88 2.14", "Hf106": "F123 1.90, F119 2.18, O89 2.10, O108 2.12, O85 2.14, O91 2.23, O79 2.27"}, "gap_eV": {"r²SCAN+rVV10": 5.04, "HSE06-D3(BJ)": 6.23}, "dipole_e_Å": -0.01, "positions_Å": "Hf105 -3.50 9.35 14.50; Hf106 2.61 13.06 14.53; Hf112 -0.61 10.79 15.18; F121 -6.46 10.78 16.63; F123 2.82 12.85 16.41; F124 -3.72 9.42 16.38; F126 -7.11 7.24 16.94"}, {"state": "HfBr₄", "formula": "HfBr₄", "bonded_neighbours_Å": {"Hf1": "Br3 2.45, Br4 2.45, Br2 2.45, Br5 2.45"}, "bader_charges_e": {"Hf1": 2.22, "Br2": -0.56, "Br3": -0.56, "Br4": -0.56, "Br5": -0.56}, "homo_lumo_gap_eV": {"r²SCAN+rVV10": 5.02, "HSE06-D3(BJ)": 5.81}, "positions_Å": "Hf1 8.43 7.69 7.68; Br2 9.73 6.19 6.25; Br3 6.28 6.65 8.22; Br4 9.66 8.13 9.74; Br5 8.03 9.80 6.50"}, {"state": "HfF₄", "formula": "HfF₄", "bonded_neighbours_Å": {"Hf1": "F5 1.89, F2 1.89, F4 1.89, F3 1.89"}, "bader_charges_e": {"Hf1": 2.78, "F5": -0.69}}, {"state": "SiBr₄", "formula": "SiBr₄", "bonded_neighbours_Å": {"Si1": "Br4 2.19, Br3 2.19, Br5 2.19, Br2 2.19"}, "bader_charges_e": {"Si1": 2.72, "Br5": -0.68}}, {"state": "SiFBr₃", "formula": "SiBr₃F", "bonded_neighbours_Å": {"Si1": "F2 1.58, Br3 2.18, Br4 2.18, Br5 2.18"}, "bader_charges_e": {"Si1": 2.94, "F2": -0.86, "Br5": -0.69}}]}, "run_times": ["r²SCAN+rVV10 relaxation in our DFT code, with the learned potential PET-MAD choosing the steps, 62 runs (127 to 132 atoms): 49 to 389 s each on 16 vCPUs (AMD EPYC, AMD EPYC 9755, Intel Xeon).", "r²SCAN+rVV10 single point in our DFT code, with a search for lower electronic states, 62 runs (127 to 132 atoms): 107 to 567 s each on 16 vCPUs (AMD EPYC, AMD EPYC 9755, Intel Xeon).", "search for low forms with the learned potential PET-MAD and D3(BJ), 18 runs (127 to 132 atoms): 577 to 7,821 s each on 16 vCPUs (AMD EPYC, Intel Xeon).", "search for low forms with the learned potential PET-MAD and D3(BJ), 2 runs (132 atoms): 2,645 to 3,143 s each on 32 vCPUs (AMD EPYC).", "rev-vdW-DF2 single point in our DFT code, with a search for lower electronic states, 5 runs (127 to 132 atoms): 71 to 202 s each on 16 vCPUs (AMD EPYC, AMD EPYC 9755, Intel Xeon, Intel Xeon 6975P-C).", "RPBE single point in our DFT code, with a search for lower electronic states, 5 runs (127 to 132 atoms): 51 to 153 s each on 16 vCPUs (AMD EPYC, AMD EPYC 9755, Intel Xeon).", "HSE06-D3(BJ) single point in our DFT code, with a search for lower electronic states, 3 runs (127 to 132 atoms): 23 to 25 s each on one H100.", "ωB97M-V single point in our DFT code, with a search for lower electronic states, 3 runs (127 to 132 atoms): 56 to 64 s each on one H100.", "HSE06-D3(BJ) single point in our DFT code, with a search for lower electronic states, 2 runs (132 atoms): 1,114 to 2,425 s each on 16 vCPUs (Intel Xeon, Intel Xeon 6975P-C).", "ωB97M-V single point in our DFT code, with a search for lower electronic states, 2 runs (132 atoms): 3,656 to 3,743 s each on 16 vCPUs (Intel Xeon).", "search for a molecule's low forms with the learned potential OrbMol-v2, 6 runs (2 to 5 atoms): 9 to 16 s each on 8 vCPUs (AMD EPYC, Intel Xeon).", "r²SCAN+rVV10 relaxation of a molecule in our DFT code, with the learned potential OrbMol-v2 choosing the steps, 6 runs (2 to 5 atoms): 12 to 27 s each on 16 vCPUs (AMD EPYC).", "r²SCAN+rVV10 single point of a molecule in our DFT code, with a search for lower electronic states, 6 runs (2 to 5 atoms): 32 to 78 s each on 8 vCPUs (AMD EPYC).", "rev-vdW-DF2 single point of a molecule in our DFT code, with a search for lower electronic states, 6 runs (2 to 5 atoms): 18 to 50 s each on 8 vCPUs (AMD EPYC, Intel Xeon).", "RPBE single point of a molecule in our DFT code, with a search for lower electronic states, 6 runs (2 to 5 atoms): 9 to 20 s each on 8 vCPUs (AMD EPYC, Intel Xeon).", "HSE06-D3(BJ) single point of a molecule in our DFT code, with a search for lower electronic states, 2 runs (2 atoms): 19 to 21 s each on 8 vCPUs (AMD EPYC).", "ωB97M-V single point of a molecule in our DFT code, with a search for lower electronic states, 2 runs (2 atoms): 59 to 66 s each on 8 vCPUs (AMD EPYC).", "HSE06-D3(BJ) single point of a molecule in our DFT code, with a search for lower electronic states, 4 runs (5 atoms): 8 to 11 s each on one H200.", "ωB97M-V single point of a molecule in our DFT code, with a search for lower electronic states, 2 runs (5 atoms): 15 to 17 s each on one H200.", "ωB97M-V single point of a molecule in our DFT code, with a search for lower electronic states, 2 runs (5 atoms): 17 s each on one H100."]}